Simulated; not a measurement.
{"formula": "GaPTeSe3", "space_group": "P1", "property": "band gap", "method": {"name": "HSE06, without phonons or spin–orbit coupling, but for the values that name the coupling", "program": "dft", "known_error": "In our tests on 150 semiconductors to which it gave 1 to 4 eV, HSE06 missed the measured gap by 0.3 eV on average, and was up to about 1 eV too narrow in ionic ones."}, "notes": ["The change that spin–orbit coupling makes to the gap is from HSE06 made self-consistent with it.", "Coordinates of k are in the reciprocal axes of the conventional cell."], "structure": {"cell": {"a": 5.804, "b": 5.954, "c": 6.246, "alpha": 116.29, "beta": 117.35, "gamma": 90.65}, "sites": [["Ga", "1a", 0, 0, 0], ["P", "1a", 0.262, 0.7711, 0.5082], ["Te", "1a", 0.8555, 0.41, 0.2354], ["Se", "1a", 0.1556, 0.1139, 0.75], ["Se", "1a", 0.3775, 0.8747, 0.2634], ["Se", "1a", 0.5966, 0.6492, 0.7539]], "relaxed_in": "r²SCAN+rVV10", "starting_structure": "a calculated one from the Open Quantum Materials Database"}, "values": {"band_gap_eV": 1.59, "gap_type": "indirect", "valence_top_at": "zone-boundary point k = (0.5, −0.5, 0)", "conduction_bottom_at": "zone-boundary point k = (0, 0, 0.5)", "least_direct_gap_eV": 2.09, "least_direct_gap_at": "zone-boundary point k = (0, 0, 0.5)", "band_gap_with_spin_orbit_eV": 1.6, "least_direct_gap_with_spin_orbit_eV": 2.09}, "ground_state": {"method": "r²SCAN+rVV10", "program": "dft", "energy_above_hull_meV_per_atom": 59, "band_gap_eV": 1.08, "band_gap_with_spin_orbit_eV": 1.08, "magnetic_order": "none"}, "run_times": {"this_property": ["HSE06 single point with band energies, 2 runs (6 atoms): 11 s (3×3×3 k-mesh, bands at 2 k-points) and 30 s (5×5×5 k-mesh, bands at 8 k-points) on 16 vCPUs (AMD EPYC).", "HSE06+SOC single point with band energies (6 atoms, 3×3×3 k-mesh, bands at 2 k-points): 64 s on 16 vCPUs (AMD EPYC).", "Together these used 28 vCPU-minutes."]}}